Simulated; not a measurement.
{"formula": "Sr2PtAgIn4", "space_group": "Amm2", "property": "optical response and colour of a metal", "method": {"name": "r²SCAN", "program": "dft", "known_error": "In our tests on 21 metals, its reflectance near 633 nm missed the measured one by 4 percentage points in the median, but by 19 to 28 in copper, TiN and AuAl₂, and in an earlier test by 38 in VN."}, "notes": ["The spectrum is that of independent particles, without local fields or spin–orbit coupling. The free electrons' damping isn't calculated, but taken as 0.1 eV. The transitions between bands are smeared by 0.1 eV, and their lifetimes, which would smooth peaks and dips, are left out.", "A reflectance is a flat surface's at normal incidence, and the colour is that of its mirror reflection in daylight. They and ε are means over polarisations. The film is free-standing and has that mean ε, and the sunlight is AM1.5G. The sphere is far smaller than the wavelength, and a value for a range is a mean over photon energy. The dip is the lowest clear local minimum from 390 to 750 nm, and its place is only rough.", "The lowest plasmon is taken as the first energy at which ε₁ rises through zero with an ε₂ under 2, or under 5 if that zero is sharp. The strongest peak of energy loss can lie far higher. Over 8 eV ε₁ often grazes zero, so the plasmon can be many eV wide, and another zero could have counted. Its energy hasn't been tested against measurement."], "structure": {"cell": {"a": 7.861, "b": 4.597, "c": 11.215}, "sites": [["Sr", "2a", 0, 0, 0], ["Sr", "2b", 0.5, 0, 0.1278], ["Pt", "2a", 0, 0, 0.2797], ["Ag", "2b", 0.5, 0, 0.8444], ["In", "4c", 0.1907, 0, 0.7125], ["In", "4c", 0.2985, 0, 0.415]], "relaxed_in": "r²SCAN", "starting_structure": "a calculated one from the Open Quantum Materials Database"}, "values": {"unscreened_plasma_energy_of_free_electrons_eV": 4.3, "least_unscreened_plasma_energy_over_polarisations_eV": 3.8, "polarisation_of_plasmon_and_onset": "along a", "lowest_plasmon_eV": 10.85, "interband_onset_eV": null, "reflectance_percent": {"450 nm": 56, "550 nm": 55, "633 nm": 54, "650 nm": 53}, "permittivity_at_633_nm": {"ε1": -1.5, "ε2": 19}, "dip_in_reflectance": {"wavelength_nm": 690, "reflectance_percent": 52}, "interband_ε2": {"0.5 eV": 44, "0.75 eV": 41, "1 eV": 34, "1.25 eV": 27, "1.5 eV": 19, "2 eV": 19, "3 eV": 12, "5 eV": 3.9}, "plasmonic_quality_−ε1/ε2_at_633_nm": 0.08, "colour_CIELAB": {"L*": 79, "a*": 1, "b*": -1, "C*": 1}, "sunlight_absorbed_by_an_opaque_piece_percent": 39, "daylight_through_a_10_nm_film_percent": 26, "width_of_hyperbolic_range_eV": 0.0, "absorption_of_a_small_sphere_in_water_um2_per_um3": {"400 to 700 nm": 17, "700 to 1350 nm": 6.3}, "mean_interband_ε2_from_800_to_2500_nm": 33}, "ground_state": {"method": "r²SCAN", "program": "dft", "energy_above_hull_meV_per_atom": 26, "magnetic_order": "none"}, "notes_on_the_results": {"notes": ["The free electrons' plasma energy is 4.30 eV (4.6 along a, 4.5 along b and 3.8 along c). The plasmon is given for light polarised along a, where the crystal conducts best. With the transitions between bands, the lowest plasmon lies at 10.85 eV, where that polarisation's ε₁ rises through zero and ε₂, with the free electrons' part, is 0.73.", "For light polarised along a, the ε₂ of the transitions between bands is already over 1 at 0.3 eV, the lowest energy that is looked at, so no onset is given. A clear window, in which it stays under 1 just above the plasmon, is looked for only where the plasmon lies under 5 eV.", "At 633 nm, by axis, ε is −1.5 + 16i along a, 3.4 + 18i along b and −6.3 + 22i along c. Depending on the polarisation, it reflects 52% along a, 49% along b and 61% along c, a contrast of 12 points.", "The absorption of a small sphere of it in water has no strong, clear peak between 0.5 and 5 eV, but rises to 126 μm² per μm³ by 5 eV. The sphere's plasmon needs ε₁ near −3.5 and a small ε₂.", "From 1.70 eV to 2.10 eV, ε₁ is negative for one polarisation and positive for another, and that is the widest of several such stretches. But to count as hyperbolic it has to be larger in size than ε₂ in both, and no such range is 0.05 eV wide. Within that stretch it comes nearest at 1.92 eV, where ε is −1.8 + 16i along a, 4.0 + 17i along b and −5.4 + 23i along c."]}, "run_times": {"this_property": ["r²SCAN single point with independent-particle optics (8 atoms, 288 k-points, 144-point k-mesh for the optics, 128 bands, k·p interpolation between the k-points): 2.5 min on 4 vCPUs (AMD EPYC)."]}}